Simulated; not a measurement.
{"formula": "Hg2TeO5", "space_group": "Pna2_1", "property": "relaxed structure and formation energy", "method": {"name": "r²SCAN", "program": "our DFT code", "known_error": "On oxides and halides in our tests, it missed measured formation enthalpies by 0.07 eV per atom and volumes by 1% on average. Its competing phases and elements may have used any of our builds. Put on one zero, their energies agreed within 0.13 meV per atom in nine of ten, but about one magnetic run in fifty ended in another state."}, "notes": ["A learned potential took the relaxation's first steps, and DFT finished it. No distortion of lower symmetry was looked for, except any that an order of spins or orbitals brings, so the crystal may be unstable against one.", "The values with spin–orbit coupling rest on a further run, with no atom moved. All the others leave it out. In our tests on six compounds, our DFT code and VASP differed by 0.01 eV per atom on average in the coupling's effect on the formation energy.", "The hull is built from a list of measured and predicted phases of these elements, in the same method. Most of those were relaxed by a learned potential and then loosely by DFT, which in a few left the potential's cell as it was.", "A label such as Hg1 counts that element's sites, in the structure's order.", "Our list of phases has no other structure of this formula, so none was compared."], "structure": {"cell": {"a": 7.379, "b": 5.918, "c": 10.005}, "sites": [["Hg", "4a", 0.0219, 0.2337, 0], ["Hg", "4a", 0.2334, 0.2216, 0.3398], ["Te", "4a", 0.1366, 0.7424, 0.1667], ["O", "4a", 0.0601, 0.0445, 0.217], ["O", "4a", 0.0935, 0.8433, 0.9836], ["O", "4a", 0.1151, 0.3702, 0.666], ["O", "4a", 0.1666, 0.6553, 0.3493], ["O", "4a", 0.216, 0.4566, 0.1052]], "relaxed_in": "r²SCAN", "before_relaxation": {"source": "a measured one from the Crystallography Open Database", "space_group": "Pna2_1", "cell": {"a": 7.346, "b": 5.864, "c": 9.969}, "sites": [["Hg", "4a", 0.0172, 0.2288, 0], ["Hg", "4a", 0.2355, 0.2277, 0.3369], ["Te", "4a", 0.1328, 0.7416, 0.1645], ["O", "4a", 0.0536, 0.042, 0.2221], ["O", "4a", 0.0874, 0.8454, 0.9847], ["O", "4a", 0.1178, 0.3765, 0.6668], ["O", "4a", 0.1634, 0.6485, 0.3494], ["O", "4a", 0.2134, 0.4542, 0.1021]]}}, "values": {"formation_energy_eV_per_atom": -0.742, "energy_above_hull_meV_per_atom": 10, "cohesive_energy_eV_per_atom": 2.92, "band_gap_eV": 0.98, "gap_is_direct": true, "least_direct_gap_eV": 0.98, "density_g_per_cm3": 9.25, "volume_Å3_per_atom": 13.65, "magnetic_order": "none", "formation_energy_with_spin_orbit_eV_per_atom": -0.729, "band_gap_with_spin_orbit_eV": 0.98, "least_direct_gap_with_spin_orbit_eV": 0.98, "dimensions_of_bonding": 3, "is_polar": true, "nearest_neighbours_Å": {"Te–O": 1.89, "Hg–O": 2.05}, "neighbours": {"Hg1": "6 O at 2.15 to 2.79 Å [1 more O at 3.05 Å]", "Hg2": "5 O (2 at 2.05 to 2.06 and 3 at 2.62 to 2.83 Å, the nearest two 169° apart) [1 more O at 2.93 Å]", "Te": "6 O at 1.89 to 1.98 Å [TeO₆ octahedron, angles 85 to 93°]", "O1": "1 Te at 1.94 Å and 2 Hg at 2.06 and 2.46 Å", "O2": "1 Te at 1.95 Å and 3 Hg (1 at 2.05, 1 at 2.38 and 1 at 2.83 Å)", "O3": "2 Te at 1.97 and 1.98 Å (138° apart)", "O4 and O5": "1 Te at 1.89 to 1.91 Å and 3 Hg (1 at 2.15 to 2.21 and 2 at 2.62 to 2.79 Å)"}, "shortest_distances_of_other_pairs_Å": {"Hg–Hg": 3.66}, "lowest_mixture_of_other_formulas": [{"formula": "Hg3TeO6", "space_group": "Ia-3", "share_of_atoms": 0.625, "formation_energy_eV_per_atom": -0.708, "structure_is_from": "the Materials Project"}, {"formula": "HgTeO4", "space_group": "P2_1/c", "share_of_atoms": 0.375, "formation_energy_eV_per_atom": -0.825, "structure_is_by_analogy": true}], "energy_above_that_mixture_meV_per_atom": 10}, "measured": ["Measured at an unlisted temperature: a = 7.346 Å, b = 5.864 Å and c = 9.969 Å (Weil, Zeitschrift für anorganische und allgemeine Chemie 629, 653, 2003; COD 1536369). The relaxed volume is 1.7% larger. In the measured cell, the relaxed fractional coordinates put every atom within 0.08 Å of its measured place.", "Measured: volume 13.42 Å³/atom (diffraction)."], "notes_on_the_results": {"notes": ["Through its 6 O, Hg1 shares edges with 4 Hg and 1 Te, and corners with 3 Hg (Hg–O–Hg 89 to 117°) and 4 Te. Through its 5 O, Hg2 shares edges with 2 Hg and 1 Te, and corners with 5 Hg (Hg–O–Hg 89 to 117°) and 3 Te. Through its 6 O, Te shares edges with 2 Hg, and corners with 7 Hg and 2 Te (Te–O–Te 138°).", "The formation energy is relative to solid Hg, trigonal Te and O₂ molecules.", "The relaxed crystal is itself among the listed phases, one from the Materials Project, and the Materials Project or the COD lists a sample in its space group.", "No moments survive from a start with parallel spins.", "The band gap is direct, at Γ.", "At its size, the gap in r²SCAN is typically 20 to 40% too narrow, by our tests, and can be under half the real one."]}, "run_times": {"relaxation_and_ground_state": ["The learned potential PET-MAD, first guess at the structure, which DFT may not use (32 atoms): 15 s on 4 vCPUs (Intel Xeon).", "Our DFT code, r²SCAN single point (32 atoms, 24 k-points, spin-polarised): 22 s on 16 vCPUs (Intel Xeon).", "Our DFT code, r²SCAN single point, 3 runs (32 atoms): from 24 s (36 k-points) to 4.1 min (128 k-points) on 4 vCPUs, summing to 5.2 min.", "Our DFT code, r²SCAN relaxation (32 atoms, 54 k-points, 7 steps): 22 s on 16 vCPUs (AMD EPYC).", "Our DFT code, r²SCAN single point with band energies (32 atoms, 72 k-points, bands at 87 k-points): 55 s on 16 vCPUs (AMD EPYC).", "Our DFT code, r²SCAN single point with band energies (32 atoms, 72 k-points, bands at 4 k-points): 43 s on 4 vCPUs (Intel Xeon 6975P-C).", "Our DFT code, r²SCAN+SOC single point with band energies (32 atoms, 36 k-points, bands at 12 k-points): 4 s on one H100 GPU.", "Together these used 51 vCPU-minutes and 4 s of an H100."]}}